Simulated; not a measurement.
{"formula": "UO2(SeO4)", "space_group": "P2_1/c", "property": "Bader charges", "method": {"name": "r²SCAN, with Bader's analysis of the density", "program": "our DFT code", "known_error": "In our tests on over 100 crystals, our DFT code's and VASP's mean charges of an element differed by 0.01 e in the median, and by about 0.3 e at most, in perchlorates, where our DFT code's match a calculation with all the electrons."}, "notes": ["Sites are numbered by element in the order of the structure's list, and are given only where an element's atoms differ by 0.05 e or more.", "A Bader charge is not an oxidation state: in a salt it's usually smaller, and in an alloy it also counts how the atoms share the space.", "Our own script averages the atoms' charges, and gives any maximum of the density on a bond between two like atoms of a non-metal or metalloid to those atoms.", "The values leave out spin–orbit coupling.", "The remaining notes are on the crystal's structure and ground state.", "Where empty 5f levels set the gap, that in r²SCAN can be far narrower than a hybrid functional's, and we haven't tested it against measurement.", "With spin–orbit coupling a gap in r²SCAN is usually too narrow, so it needn't be nearer the real one than the gap without."], "caution": "The crystal's structure or ground state is in some doubt; see the notes after the results.", "structure": {"cell": {"a": 6.921, "b": 5.604, "c": 13.374, "beta": 104.11}, "sites": [["U", "4e", 0.1641, 0.2098, 0.3508], ["Se", "4e", 0.2972, 0.5505, 0.6121], ["O", "4e", 0.0745, 0.015, 0.7827], ["O", "4e", 0.1554, 0.7147, 0.1148], ["O", "4e", 0.1978, 0.1209, 0.0142], ["O", "4e", 0.2334, 0.5676, 0.91], ["O", "4e", 0.3235, 0.1062, 0.2183], ["O", "4e", 0.4847, 0.1413, 0.8988]], "relaxed_in": "r²SCAN", "starting_structure": "a calculated one from the Materials Project"}, "values": {"mean_charges_e": {"U": 3.15, "Se": 3.07, "O": -1.04}, "charges_of_unlike_sites_e": {"O1": -0.98, "O2": -1.07, "O3": -1.11, "O4": -0.84, "O5": -1.11, "O6": -1.11}, "mean_basin_volumes_Å3": {"U": 14.5, "Se": 8.1, "O": 16.6}}, "ground_state": {"method": "r²SCAN", "program": "our DFT code", "energy_above_hull_meV_per_atom": 0, "magnetic_order": "none"}, "notes_on_the_results": {"notes": ["The basins leave out 3% of the cell, where the density is under 0.001 electrons per bohr³.", "The remaining notes are on the crystal's structure and ground state.", "The ground state's band edges weren't searched for again with spin–orbit coupling, so its gap with that may be too wide."]}, "run_times": {"this_property": ["Our DFT code, r²SCAN single point with Bader charges (32 atoms, 105 k-points): 52 s on 16 vCPUs (AMD EPYC)."]}}